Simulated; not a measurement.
{"material": "Nb₃In on diamond(111)", "family": "contacts to diamond", "design": {"semiconductor": "diamond", "face": "(111)", "contact": "Nb3In", "termination": null}, "name": "Nb₃In on diamond(111)", "semiconductor": "diamond", "semiconductor_face": "(111)", "contact": "Nb3In", "contact_structure": "relaxed from COD 1538629", "contact_space_group": "Pm-3n", "spin": "none, so any magnetic order is left out", "terminating_element": null, "segregated_element": null, "method": "Periodic cells of alternating semiconductor and contact, each with two interfaces and its own orientation of the contact, which takes the strain. The learned potential PET-MAD chose each cell's endings and arrangement. Our DFT code then relaxed all but the semiconductor's middle in r²SCAN (PAW, 480 eV). A barrier joins r²SCAN's Fermi level to the bulk's HSE06 band edges through the electrostatic potential in that middle, with spin–orbit coupling in the valence edge. It and the interface energy are means of the cell's two interfaces. The interface energy is against the bulk semiconductor and the strained contact, whose strain energy is the learned potential's, at the chemical potentials given, which are in the middle of any range that is left free, and against the pure element for any added atoms. That with no reservoir has each cell at the potentials that favour it least, of those that the two crystals allow. A relaxation has settled once its forces are under 0.12 eV/Å and the next step promises under 0.03 eV, or once they are under 0.35 eV/Å and two steps have gained under 0.03 eV.", "check_against_measurements": {"summary": "This method failed its comparison with measurements on such contacts. Against published hole barriers of 38 contacts on bare or terminated diamond, it was 0.62 eV off (root mean square), and 0.31 eV too high on average. The difference between two contacts or terminations was 0.66 eV off, which ties with the 0.67 eV of predicting none. Compounds and interface energies are unchecked. That comparison came before terminated faces were made to keep their order, and a rerun of most of those cases was no better. The calculated gap is 5.30 eV, against a measured 5.47 (as quoted by Baumann and Nemanich, Journal of Applied Physics 83, 2072, 1998). So these values are this method's, and aren't known to be a real contact's.", "properties": {}}, "notes": ["every interface is clean and at 0 K; the search lets the outer 3 to 4 Å of each crystal mix, which for a reactive metal can take up most or all of the contact, as that may be only 11 Å thick", "the search is short and can miss the lowest arrangement, and the barriers have no image lowering or band bending", "the k-mesh is shifted to leave out the zone's centre, so states at a band's very edge aren't sampled; a negative barrier means that the Fermi level lies in the band, and its size is rough", "VASP supplied the band edges' small steps from the k-mesh to the true extrema, and the spin–orbit shift"], "electron_barrier_eV": 4.0, "hole_barrier_eV": 1.29, "hse06_band_gap_eV": 5.3, "interface_energy_J_per_m2": 3.32, "interface_energy_with_no_reservoir_J_per_m2": 3.34, "values_are": "means over the cells", "cells_without_a_result": 0, "barrier_standard_error_eV": 0.11, "barrier_standard_error_is": "from these cells' scatter", "chemical_potentials_against_the_elements_eV": {"C": 0.0, "Nb": -0.03, "In": -0.1}, "cells": [{"contact_face": "(111)", "contact_strains_percent": [0.6, 0.6], "area_angstrom2": 49.4, "formula": "C166In9Nb24", "electron_barrier_eV": 3.89, "hole_barrier_eV": 1.4, "interface_energy_J_per_m2": 3.27, "k_mesh": [4, 4, 1], "largest_force_eV_per_angstrom": 0.157, "relaxation_settled": true, "thickest_mixed_layer_angstrom": 0.0, "contact_atoms": 33, "contact_atoms_over_3.6_angstrom_from_the_semiconductors": 19, "structure_from_the_learned_potential": {"lattice_angstrom": [[7.553, 0.0, 0.0], [-3.777, 6.541, 0.0], [0.096, 1.333, 32.1]], "species": ["In", "Nb", "Nb", "Nb", "In", "In", "Nb", "Nb", "Nb", "C", "C", "C", "C", "C", "C", "C", "C", "C", "C", "C", "C", "C", "C", "C", "C", "C", "C", "C", "C", "C", "C", "C", "C", "C", "C", "C", "C", "C", "C", "C", "C", "C", "C", "C", "C", "C", "C", "C", "C", "C", "C", "C", "C", "C", "C", "C", "C", "C", "C", "C", "C", "C", "C", "C", "C", "C", "C", "C", "C", "C", "C", "C", "C", "C", "C", "C", "C", "C", "C", "C", "C", "C", "C", "C", "C", "C", "C", "C", "C", "C", "C", "C", "C", "C", "C", "C", "C", "C", "C", "C", "C", "C", "C", "C", "C", "C", "C", "C", "C", "C", "C", "C", "C", "C", "C", "C", "C", "C", "C", "C", "C", "C", "C", "C", "C", "C", "C", "C", "C", "C", "C", "C", "C", "C", "C", "C", "C", "C", "C", "C", "C", "C", "C", "C", "C", "C", "C", "C", "C", "C", "C", "C", "C", "C", "C", "C", "C", "C", "C", "C", "C", "C", "C", "C", "C", "C", "C", "C", "C", "C", "C", "C", "C", "C", "C", "Nb", "Nb", "Nb", "In", "In", "Nb", "Nb", "Nb", "In", "Nb", "Nb", "Nb", "In", "Nb", "Nb", "Nb", "In", "Nb", "Nb", "Nb", "In", "Nb", "Nb", "Nb"], "cartesian_positions_angstrom": [[-1.262, 2.543, -12.894], [1.676, 6.435, -12.752], [1.628, 2.756, -11.929], [4.049, 4.478, -11.788], [-1.254, 6.481, -11.564], [1.456, 5.159, -10.485], [4.56, 1.69, -10.408], [0.011, 1.006, -10.343], [-1.215, 3.81, -10.224], [2.55, 2.814, -10.092], [3.973, 5.216, -9.959], [2.516, 2.907, -8.558], [3.804, 5.101, -8.494], [3.774, 0.734, -8.485], [-0.016, 2.891, -8.47], [1.241, 0.716, -8.471], [6.273, 0.73, -8.468], [5.041, 2.91, -8.463], [-1.245, 5.086, -8.426], [1.256, 5.08, -8.384], [2.509, 1.441, -8.025], [3.785, 3.633, -8.004], [1.249, 3.625, -7.992], [5.027, 1.453, -7.98], [-0.01, 1.448, -7.976], [0.006, 5.824, -7.978], [2.514, 5.822, -7.962], [-2.495, 5.822, -7.958], [-1.263, 3.624, -7.939], [3.77, 3.635, -6.436], [2.517, 1.456, -6.44], [1.261, 3.615, -6.422], [2.525, 5.822, -6.413], [5.033, 1.45, -6.408], [-2.517, 5.812, -6.409], [-0.005, 5.823, -6.406], [-0.008, 1.454, -6.401], [-1.257, 3.63, -6.39], [3.774, 2.182, -5.919], [0.004, 4.357, -5.905], [2.512, 0.006, -5.907], [1.261, 2.171, -5.908], [2.516, 4.363, -5.92], [5.037, -0.002, -5.902], [5.03, 4.358, -5.905], [3.778, 6.543, -5.902], [6.288, 2.175, -5.896], [2.517, 0.002, -4.364], [0.003, 4.357, -4.358], [5.036, -0.0, -4.356], [3.772, 2.181, -4.366], [2.517, 4.356, -4.37], [0.001, 0.004, -4.36], [1.256, 2.175, -4.362], [-2.521, 4.356, -4.362], [-1.26, 2.175, -4.354], [5.033, 2.904, -3.854], [3.776, 5.088, -3.855], [6.295, 0.724, -3.846], [-0.001, 2.902, -3.851], [-1.261, 5.087, -3.856], [1.261, 0.725, -3.847], [2.514, 2.904, -3.852], [1.26, 5.085, -3.851], [3.773, 0.728, -3.853], [5.036, 2.907, -2.313], [3.777, 5.088, -2.313], [6.294, 0.727, -2.313], [0.0, 2.907, -2.313], [-1.259, 5.088, -2.313], [1.259, 0.727, -2.313], [2.518, 2.907, -2.313], [1.259, 5.088, -2.313], [3.777, 0.727, -2.313], [-1.259, 3.634, -1.799], [-2.518, 5.814, -1.799], [0.0, 1.454, -1.799], [1.259, 3.634, -1.799], [0.0, 5.814, -1.799], [2.518, 1.454, -1.799], [3.777, 3.634, -1.799], [2.518, 5.814, -1.799], [5.036, 1.454, -1.799], [-1.259, 3.634, -0.257], [-2.518, 5.814, -0.257], [0.0, 1.454, -0.257], [1.259, 3.634, -0.257], [0.0, 5.814, -0.257], [2.518, 1.454, -0.257], [3.777, 3.634, -0.257], [2.518, 5.814, -0.257], [5.036, 1.454, -0.257], [0.0, 4.361, 0.257], [-1.259, 6.541, 0.257], [1.259, 2.18, 0.257], [2.518, 4.361, 0.257], [1.259, 6.541, 0.257], [3.777, 2.18, 0.257], [5.036, 4.361, 0.257], [0.0, 0.0, 0.257], [-1.259, 2.18, 0.257], [0.0, 4.361, 1.799], [-1.259, 6.541, 1.799], [1.259, 2.18, 1.799], [2.518, 4.361, 1.799], [1.259, 6.541, 1.799], [3.777, 2.18, 1.799], [5.036, 4.361, 1.799], [0.0, 0.0, 1.799], [-1.259, 2.18, 1.799], [1.259, 5.088, 2.313], [3.777, 0.727, 2.313], [2.518, 2.907, 2.313], [3.777, 5.088, 2.313], [6.294, 0.727, 2.313], [5.036, 2.907, 2.313], [-1.259, 5.088, 2.313], [1.259, 0.727, 2.313], [0.0, 2.907, 2.313], [1.262, 5.082, 3.846], [3.776, 0.73, 3.853], [2.52, 2.905, 3.848], [3.773, 5.089, 3.849], [6.299, 0.725, 3.852], [5.034, 2.909, 3.851], [-1.254, 5.09, 3.857], [1.259, 0.725, 3.851], [0.002, 2.908, 3.857], [2.514, 5.813, 4.355], [0.011, 5.816, 4.363], [1.266, 3.633, 4.367], [-1.262, 3.633, 4.375], [5.041, 1.455, 4.363], [3.774, 3.637, 4.364], [2.516, 1.454, 4.364], [0.001, 1.452, 4.363], [-2.521, 5.811, 4.365], [2.512, 5.814, 5.897], [1.254, 3.633, 5.911], [0.0, 5.807, 5.909], [-1.267, 3.632, 5.922], [2.523, 1.455, 5.906], [3.77, 3.631, 5.914], [0.001, 1.455, 5.907], [5.038, 1.458, 5.919], [-2.521, 5.809, 5.912], [3.772, 6.537, 6.402], [2.523, 0.005, 6.411], [2.512, 4.364, 6.412], [5.034, 0.001, 6.418], [1.266, 2.174, 6.413], [-0.001, 4.35, 6.419], [5.019, 4.352, 6.431], [-1.255, 2.184, 6.439], [3.777, 2.182, 6.443], [3.764, 6.539, 7.955], [1.279, 2.163, 7.961], [-0.001, 4.367, 7.967], [2.522, 0.004, 7.981], [2.504, 4.375, 7.99], [5.031, 0.006, 7.994], [5.023, 4.365, 7.999], [6.296, 2.173, 8.006], [3.765, 2.185, 8.033], [-1.27, 5.09, 8.383], [1.26, 0.715, 8.438], [6.298, 0.728, 8.469], [1.241, 5.103, 8.476], [2.499, 2.922, 8.475], [3.758, 5.089, 8.479], [3.776, 0.733, 8.489], [0.024, 2.886, 8.494], [5.04, 2.911, 8.562], [0.205, 2.802, 9.965], [4.976, 2.826, 10.099], [0.172, 0.048, 10.235], [2.124, 4.13, 10.35], [4.993, 0.546, 10.42], [-1.097, 4.954, 10.487], [2.457, 1.43, 11.568], [-0.408, 2.368, 11.795], [4.45, 3.612, 11.937], [0.086, 5.43, 12.762], [2.794, 5.998, 12.888], [4.466, 1.521, 13.73], [-2.108, 6.399, 13.83], [1.691, 3.173, 13.727], [-1.182, 3.615, 14.488], [0.762, 5.883, 15.366], [-0.128, 0.962, 15.313], [3.553, 4.243, 15.224], [2.637, 1.551, 16.052], [0.711, 3.64, 16.859], [5.458, 2.088, 16.772], [-2.069, 5.359, 16.765], [2.699, 5.748, 17.603], [0.736, 1.499, 18.361], [3.562, 3.068, 18.39], [-0.167, 6.373, 18.265]]}, "structure_relaxed_in_r2scan": {"lattice_angstrom": [[7.553, 0.0, 0.0], [-3.777, 6.541, 0.0], [0.08, 1.33, 32.058]], "species": ["In", "Nb", "Nb", "Nb", "In", "In", "Nb", "Nb", "Nb", "C", "C", "C", "C", "C", "C", "C", "C", "C", "C", "C", "C", "C", "C", "C", "C", "C", "C", "C", "C", "C", "C", "C", "C", "C", "C", "C", "C", "C", "C", "C", "C", "C", "C", "C", "C", "C", "C", "C", "C", "C", "C", "C", "C", "C", "C", "C", "C", "C", "C", "C", "C", "C", "C", "C", "C", "C", "C", "C", "C", "C", "C", "C", "C", "C", "C", "C", "C", "C", "C", "C", "C", "C", "C", "C", "C", "C", "C", "C", "C", "C", "C", "C", "C", "C", "C", "C", "C", "C", "C", "C", "C", "C", "C", "C", "C", "C", "C", "C", "C", "C", "C", "C", "C", "C", "C", "C", "C", "C", "C", "C", "C", "C", "C", "C", "C", "C", "C", "C", "C", "C", "C", "C", "C", "C", "C", "C", "C", "C", "C", "C", "C", "C", "C", "C", "C", "C", "C", "C", "C", "C", "C", "C", "C", "C", "C", "C", "C", "C", "C", "C", "C", "C", "C", "C", "C", "C", "C", "C", "C", "C", "C", "C", "C", "C", "C", "Nb", "Nb", "Nb", "In", "In", "Nb", "Nb", "Nb", "In", "Nb", "Nb", "Nb", "In", "Nb", "Nb", "Nb", "In", "Nb", "Nb", "Nb", "In", "Nb", "Nb", "Nb"], "cartesian_positions_angstrom": [[-1.257, 2.507, -12.854], [1.647, 6.426, -12.743], [1.663, 2.744, -11.984], [4.126, 4.512, -11.828], [-1.198, 6.506, -11.62], [1.512, 5.097, -10.485], [4.621, 1.64, -10.372], [0.06, 0.965, -10.371], [-1.231, 3.848, -10.239], [2.576, 2.743, -10.117], [3.968, 5.282, -9.98], [2.525, 2.894, -8.566], [3.8, 5.107, -8.491], [3.769, 0.733, -8.478], [-0.0, 2.892, -8.478], [1.249, 0.71, -8.471], [6.273, 0.72, -8.472], [5.039, 2.92, -8.473], [-1.243, 5.099, -8.434], [1.258, 5.078, -8.401], [2.509, 1.444, -8.018], [3.782, 3.638, -8.018], [1.257, 3.62, -8.005], [5.033, 1.456, -7.989], [-0.006, 1.448, -7.99], [0.006, 5.825, -7.99], [2.515, 5.818, -7.961], [-2.5, 5.818, -7.958], [-1.25, 3.628, -7.961], [3.774, 3.634, -6.444], [2.513, 1.456, -6.437], [1.262, 3.618, -6.43], [2.524, 5.818, -6.412], [5.032, 1.458, -6.411], [-2.514, 5.814, -6.411], [0.002, 5.82, -6.419], [-0.005, 1.447, -6.408], [-1.256, 3.631, -6.401], [3.771, 2.183, -5.922], [0.005, 4.361, -5.916], [2.52, 0.003, -5.914], [1.258, 2.174, -5.915], [2.519, 4.356, -5.921], [5.035, 0.003, -5.912], [5.034, 4.359, -5.914], [3.779, 6.54, -5.902], [6.293, 2.177, -5.914], [2.52, 0.002, -4.369], [0.003, 4.36, -4.366], [5.035, 0.001, -4.367], [3.776, 2.182, -4.368], [2.518, 4.358, -4.372], [0.001, -0.0, -4.359], [1.259, 2.178, -4.366], [-2.519, 4.357, -4.367], [-1.26, 2.18, -4.363], [5.035, 2.906, -3.854], [3.776, 5.085, -3.855], [6.292, 0.727, -3.852], [0.0, 2.906, -3.855], [-1.259, 5.087, -3.857], [1.261, 0.726, -3.852], [2.517, 2.906, -3.856], [1.261, 5.087, -3.856], [3.776, 0.728, -3.855], [5.036, 2.907, -2.313], [3.777, 5.088, -2.313], [6.294, 0.727, -2.313], [0.0, 2.907, -2.313], [-1.259, 5.088, -2.313], [1.259, 0.727, -2.313], [2.518, 2.907, -2.313], [1.259, 5.088, -2.313], [3.777, 0.727, -2.313], [-1.259, 3.634, -1.799], [-2.518, 5.814, -1.799], [0.0, 1.454, -1.799], [1.259, 3.634, -1.799], [0.0, 5.814, -1.799], [2.518, 1.454, -1.799], [3.777, 3.634, -1.799], [2.518, 5.814, -1.799], [5.036, 1.454, -1.799], [-1.259, 3.634, -0.257], [-2.518, 5.814, -0.257], [0.0, 1.454, -0.257], [1.259, 3.634, -0.257], [0.0, 5.814, -0.257], [2.518, 1.454, -0.257], [3.777, 3.634, -0.257], [2.518, 5.814, -0.257], [5.036, 1.454, -0.257], [0.0, 4.361, 0.257], [-1.259, 6.541, 0.257], [1.259, 2.18, 0.257], [2.518, 4.361, 0.257], [1.259, 6.541, 0.257], [3.777, 2.18, 0.257], [5.036, 4.361, 0.257], [0.0, 0.0, 0.257], [-1.259, 2.18, 0.257], [0.0, 4.361, 1.799], [-1.259, 6.541, 1.799], [1.259, 2.18, 1.799], [2.518, 4.361, 1.799], [1.259, 6.541, 1.799], [3.777, 2.18, 1.799], [5.036, 4.361, 1.799], [0.0, 0.0, 1.799], [-1.259, 2.18, 1.799], [1.259, 5.088, 2.313], [3.777, 0.727, 2.313], [2.518, 2.907, 2.313], [3.777, 5.088, 2.313], [6.294, 0.727, 2.313], [5.036, 2.907, 2.313], [-1.259, 5.088, 2.313], [1.259, 0.727, 2.313], [0.0, 2.907, 2.313], [1.26, 5.086, 3.852], [3.779, 0.725, 3.855], [2.52, 2.905, 3.851], [3.778, 5.086, 3.854], [6.297, 0.725, 3.854], [5.035, 2.906, 3.857], [-1.254, 5.085, 3.855], [1.261, 0.723, 3.858], [0.001, 2.906, 3.854], [2.518, 5.814, 4.359], [0.004, 5.813, 4.367], [1.262, 3.632, 4.362], [-1.259, 3.632, 4.372], [5.039, 1.452, 4.368], [3.775, 3.633, 4.368], [2.522, 1.453, 4.367], [-0.001, 1.453, 4.368], [-2.514, 5.808, 4.368], [2.516, 5.812, 5.909], [1.261, 3.633, 5.904], [0.005, 5.814, 5.913], [-1.26, 3.629, 5.921], [2.524, 1.451, 5.911], [3.772, 3.631, 5.917], [-0.002, 1.452, 5.915], [5.037, 1.457, 5.922], [-2.515, 5.807, 5.918], [3.776, 6.534, 6.398], [2.525, -0.001, 6.418], [2.511, 4.364, 6.41], [5.04, 0.003, 6.41], [1.263, 2.176, 6.411], [0.006, 4.355, 6.416], [5.026, 4.346, 6.432], [-1.259, 2.183, 6.444], [3.777, 2.185, 6.438], [3.781, 6.525, 7.958], [1.274, 2.168, 7.96], [0.004, 4.359, 7.966], [2.53, -0.006, 7.99], [2.51, 4.362, 7.987], [5.041, 0.0, 7.989], [5.025, 4.351, 8.006], [6.3, 2.174, 8.018], [3.764, 2.18, 8.02], [-1.265, 5.079, 8.402], [1.278, 0.718, 8.428], [6.314, 0.726, 8.47], [1.242, 5.102, 8.476], [2.5, 2.913, 8.473], [3.766, 5.076, 8.475], [3.778, 0.732, 8.474], [0.029, 2.889, 8.498], [5.028, 2.889, 8.567], [0.268, 2.825, 9.99], [4.925, 2.752, 10.116], [0.195, 0.088, 10.23], [2.117, 4.075, 10.391], [4.99, 0.445, 10.365], [-1.131, 4.872, 10.485], [2.528, 1.377, 11.582], [-0.322, 2.3, 11.851], [4.465, 3.562, 11.98], [0.06, 5.413, 12.759], [2.778, 5.959, 12.848], [4.506, 1.486, 13.764], [-2.142, 6.378, 13.829], [1.703, 3.185, 13.679], [-1.174, 3.59, 14.5], [0.734, 5.835, 15.33], [-0.12, 0.904, 15.293], [3.562, 4.197, 15.23], [2.629, 1.542, 16.022], [0.732, 3.65, 16.866], [5.462, 2.002, 16.76], [-2.067, 5.376, 16.697], [2.698, 5.763, 17.57], [0.707, 1.533, 18.324], [3.576, 3.099, 18.289], [-0.182, 6.295, 18.222]]}}, {"contact_face": "(111)", "contact_strains_percent": [0.6, 0.6], "area_angstrom2": 49.4, "formula": "C183In9Nb24", "electron_barrier_eV": 4.11, "hole_barrier_eV": 1.19, "interface_energy_J_per_m2": 3.37, "rough_electron_barriers_at_the_semiconductors_upper_and_lower_faces_from_the_field_in_its_middle_eV": [4.01, 4.21], "k_mesh": [4, 4, 1], "largest_force_eV_per_angstrom": 0.197, "relaxation_settled": true, "thickest_mixed_layer_angstrom": 0.0, "contact_atoms": 33, "contact_atoms_over_3.6_angstrom_from_the_semiconductors": 20, "structure_from_the_learned_potential": {"lattice_angstrom": [[7.553, 0.0, 0.0], [-3.777, 6.541, 0.0], [-4.419, 2.592, 34.029]], "species": ["In", "Nb", "Nb", "Nb", "In", "Nb", "Nb", "In", "Nb", "C", "C", "C", "C", "C", "C", "C", "C", "C", "C", "C", "C", "C", "C", "C", "C", "C", "C", "C", "C", "C", "C", "C", "C", "C", "C", "C", "C", "C", "C", "C", "C", "C", "C", "C", "C", "C", "C", "C", "C", "C", "C", "C", "C", "C", "C", "C", "C", "C", "C", "C", "C", "C", "C", "C", "C", "C", "C", "C", "C", "C", "C", "C", "C", "C", "C", "C", "C", "C", "C", "C", "C", "C", "C", "C", "C", "C", "C", "C", "C", "C", "C", "C", "C", "C", "C", "C", "C", "C", "C", "C", "C", "C", "C", "C", "C", "C", "C", "C", "C", "C", "C", "C", "C", "C", "C", "C", "C", "C", "C", "C", "C", "C", "C", "C", "C", "C", "C", "C", "C", "C", "C", "C", "C", "C", "C", "C", "C", "C", "C", "C", "C", "C", "C", "C", "C", "C", "C", "C", "C", "C", "C", "C", "C", "C", "C", "C", "C", "C", "C", "C", "C", "C", "C", "C", "C", "C", "C", "C", "C", "C", "C", "C", "C", "C", "C", "C", "C", "C", "C", "C", "C", "C", "C", "C", "C", "C", "C", "C", "C", "C", "C", "C", "Nb", "Nb", "Nb", "In", "In", "Nb", "Nb", "Nb", "In", "Nb", "Nb", "Nb", "In", "Nb", "Nb", "Nb", "In", "Nb", "Nb", "Nb", "In", "Nb", "Nb", "Nb"], "cartesian_positions_angstrom": [[-1.076, 2.101, -15.048], [0.737, -0.017, -14.373], [-0.058, 4.672, -14.207], [3.772, 1.693, -14.131], [2.726, 4.408, -13.105], [0.687, 2.24, -12.614], [5.502, 3.48, -12.6], [-1.11, 6.429, -12.46], [5.954, 0.652, -12.368], [3.908, 2.028, -12.086], [-0.046, 4.248, -12.091], [3.792, 2.161, -10.582], [0.017, 4.359, -10.578], [2.531, 4.372, -10.554], [-2.494, 4.373, -10.549], [7.54, 0.042, -10.541], [-1.25, 2.19, -10.538], [1.277, 2.181, -10.505], [1.255, 6.539, -10.488], [-1.264, 6.541, -10.394], [3.79, 5.111, -10.123], [2.534, 2.921, -10.084], [1.281, 5.091, -10.069], [5.045, 2.922, -10.04], [6.295, 0.736, -10.029], [0.015, 2.901, -10.025], [1.246, 0.738, -10.014], [-1.256, 5.086, -10.001], [3.786, 0.717, -9.989], [1.268, 5.083, -8.486], [3.781, 5.105, -8.498], [2.534, 2.91, -8.491], [0.002, 2.918, -8.472], [5.041, 2.908, -8.476], [1.249, 0.733, -8.456], [3.783, 0.742, -8.447], [-1.25, 5.083, -8.458], [6.297, 0.737, -8.452], [1.272, 3.64, -7.974], [2.521, 5.817, -7.971], [2.516, 1.462, -7.962], [-2.517, 5.82, -7.962], [3.784, 3.646, -7.982], [0.012, 5.812, -7.964], [0.002, 1.46, -7.957], [5.04, 1.462, -7.954], [-1.259, 3.638, -7.957], [2.518, 1.462, -6.421], [1.267, 3.635, -6.42], [-2.513, 5.816, -6.416], [0.004, 5.812, -6.419], [0.0, 1.458, -6.411], [2.524, 5.818, -6.42], [5.044, 1.462, -6.414], [3.784, 3.64, -6.421], [-1.257, 3.637, -6.417], [3.78, 2.184, -5.91], [1.26, 2.182, -5.899], [-1.257, 6.55, -5.905], [6.299, 2.19, -5.896], [2.524, 4.366, -5.908], [0.005, 4.357, -5.905], [5.042, 4.364, -5.903], [1.261, 6.545, -5.906], [0.005, 0.002, -5.906], [5.037, -0.001, -4.365], [1.264, 2.182, -4.364], [-2.512, 4.359, -4.365], [-1.258, 2.179, -4.363], [3.779, 2.181, -4.371], [2.519, 4.36, -4.364], [2.52, 0.001, -4.365], [0.004, 4.361, -4.367], [0.001, 0.0, -4.365], [5.039, 2.908, -3.854], [3.783, 5.086, -3.859], [6.298, 0.727, -3.854], [0.002, 2.907, -3.856], [-1.254, 5.087, -3.856], [1.26, 0.728, -3.857], [2.522, 2.906, -3.853], [1.26, 5.086, -3.854], [3.778, 0.726, -3.854], [5.036, 2.907, -2.313], [3.777, 5.088, -2.313], [6.294, 0.727, -2.313], [0.0, 2.907, -2.313], [-1.259, 5.088, -2.313], [1.259, 0.727, -2.313], [2.518, 2.907, -2.313], [1.259, 5.088, -2.313], [3.777, 0.727, -2.313], [-1.259, 3.634, -1.799], [-2.518, 5.814, -1.799], [0.0, 1.454, -1.799], [1.259, 3.634, -1.799], [0.0, 5.814, -1.799], [2.518, 1.454, -1.799], [3.777, 3.634, -1.799], [2.518, 5.814, -1.799], [5.036, 1.454, -1.799], [-1.259, 3.634, -0.257], [-2.518, 5.814, -0.257], [0.0, 1.454, -0.257], [1.259, 3.634, -0.257], [0.0, 5.814, -0.257], [2.518, 1.454, -0.257], [3.777, 3.634, -0.257], [2.518, 5.814, -0.257], [5.036, 1.454, -0.257], [0.0, 4.361, 0.257], [-1.259, 6.541, 0.257], [1.259, 2.18, 0.257], [2.518, 4.361, 0.257], [1.259, 6.541, 0.257], [3.777, 2.18, 0.257], [5.036, 4.361, 0.257], [0.0, 0.0, 0.257], [-1.259, 2.18, 0.257], [0.0, 4.361, 1.799], [-1.259, 6.541, 1.799], [1.259, 2.18, 1.799], [2.518, 4.361, 1.799], [1.259, 6.541, 1.799], [3.777, 2.18, 1.799], [5.036, 4.361, 1.799], [0.0, 0.0, 1.799], [-1.259, 2.18, 1.799], [1.259, 5.088, 2.313], [3.777, 0.727, 2.313], [2.518, 2.907, 2.313], [3.777, 5.088, 2.313], [6.294, 0.727, 2.313], [5.036, 2.907, 2.313], [-1.259, 5.088, 2.313], [1.259, 0.727, 2.313], [0.0, 2.907, 2.313], [1.265, 5.093, 3.861], [3.777, 0.727, 3.86], [2.526, 2.909, 3.857], [3.775, 5.098, 3.855], [6.297, 0.73, 3.858], [5.037, 2.916, 3.847], [-1.257, 5.093, 3.856], [1.263, 0.73, 3.856], [-0.005, 2.909, 3.856], [-2.514, 5.821, 4.366], [0.008, 1.454, 4.371], [3.783, 3.643, 4.359], [-1.262, 3.64, 4.364], [2.52, 5.822, 4.377], [5.035, 1.463, 4.359], [1.26, 3.631, 4.366], [-0.001, 5.814, 4.379], [2.518, 1.456, 4.382], [-1.254, 3.633, 5.894], [3.787, 3.638, 5.888], [-2.508, 5.821, 5.914], [5.047, 1.452, 5.897], [2.524, 5.819, 5.919], [0.012, 1.456, 5.92], [1.261, 3.634, 5.916], [-0.006, 5.822, 5.932], [2.517, 1.452, 5.937], [6.302, 2.181, 6.405], [3.791, 2.188, 6.401], [-2.512, 4.365, 6.401], [-0.003, 4.354, 6.409], [2.536, 4.36, 6.413], [3.787, 6.538, 6.425], [1.256, 6.548, 6.43], [1.264, 2.188, 6.447], [2.514, 0.007, 6.461], [-2.476, 4.356, 7.938], [6.298, 2.171, 7.951], [3.78, 2.18, 7.972], [2.541, 4.349, 7.97], [0.011, 4.362, 7.973], [-3.758, 6.546, 8.006], [5.032, 0.018, 8.03], [1.253, 2.181, 8.059], [2.512, 0.017, 8.103], [1.274, 5.088, 8.396], [5.063, 2.913, 8.443], [6.301, 0.727, 8.452], [-1.234, 5.08, 8.465], [2.535, 2.904, 8.471], [-0.03, 2.898, 8.493], [3.779, 0.767, 8.518], [3.83, 5.067, 8.515], [1.231, 0.74, 8.544], [3.96, 4.908, 10.02], [3.821, 2.415, 10.281], [-1.278, 3.848, 10.32], [-0.288, 1.045, 10.422], [1.54, 4.771, 10.488], [2.287, 0.253, 11.494], [3.909, 4.746, 12.038], [1.041, 2.922, 12.425], [5.0, -0.025, 12.556], [5.786, 2.632, 12.932], [-0.71, 5.208, 13.788], [0.214, 0.391, 13.696], [3.061, 1.962, 13.75], [2.157, 4.679, 14.541], [4.966, 4.212, 15.31], [0.186, 2.534, 15.285], [4.929, 0.919, 15.273], [2.087, 0.372, 16.055], [3.07, 3.044, 16.806], [0.177, 4.755, 16.768], [3.082, 6.354, 16.801], [5.926, 2.549, 17.616], [1.21, 1.968, 18.425], [3.956, 0.311, 18.437], [-2.667, 5.329, 18.447]]}, "structure_relaxed_in_r2scan": {"lattice_angstrom": [[7.553, 0.0, 0.0], [-3.777, 6.541, 0.0], [-4.362, 2.464, 33.904]], "species": ["In", "Nb", "Nb", "Nb", "In", "Nb", "Nb", "In", "Nb", "C", "C", "C", "C", "C", "C", "C", "C", "C", "C", "C", "C", "C", "C", "C", "C", "C", "C", "C", "C", "C", "C", "C", "C", "C", "C", "C", "C", "C", "C", "C", "C", "C", "C", "C", "C", "C", "C", "C", "C", "C", "C", "C", "C", "C", "C", "C", "C", "C", "C", "C", "C", "C", "C", "C", "C", "C", "C", "C", "C", "C", "C", "C", "C", "C", "C", "C", "C", "C", "C", "C", "C", "C", "C", "C", "C", "C", "C", "C", "C", "C", "C", "C", "C", "C", "C", "C", "C", "C", "C", "C", "C", "C", "C", "C", "C", "C", "C", "C", "C", "C", "C", "C", "C", "C", "C", "C", "C", "C", "C", "C", "C", "C", "C", "C", "C", "C", "C", "C", "C", "C", "C", "C", "C", "C", "C", "C", "C", "C", "C", "C", "C", "C", "C", "C", "C", "C", "C", "C", "C", "C", "C", "C", "C", "C", "C", "C", "C", "C", "C", "C", "C", "C", "C", "C", "C", "C", "C", "C", "C", "C", "C", "C", "C", "C", "C", "C", "C", "C", "C", "C", "C", "C", "C", "C", "C", "C", "C", "C", "C", "C", "C", "C", "Nb", "Nb", "Nb", "In", "In", "Nb", "Nb", "Nb", "In", "Nb", "Nb", "Nb", "In", "Nb", "Nb", "Nb", "In", "Nb", "Nb", "Nb", "In", "Nb", "Nb", "Nb"], "cartesian_positions_angstrom": [[-1.224, 2.221, -15.062], [0.537, 0.104, -14.271], [-0.215, 4.774, -14.237], [3.622, 1.819, -14.214], [2.552, 4.424, -13.068], [0.535, 2.31, -12.589], [5.377, 3.625, -12.641], [-1.164, 6.576, -12.456], [5.793, 0.706, -12.44], [4.023, 2.03, -12.099], [-0.114, 4.288, -12.122], [3.798, 2.157, -10.57], [-0.002, 4.37, -10.585], [2.531, 4.365, -10.562], [-2.508, 4.374, -10.548], [7.544, 0.029, -10.506], [-1.249, 2.187, -10.533], [1.281, 2.174, -10.527], [1.242, 6.537, -10.5], [-1.26, 6.544, -10.395], [3.782, 5.104, -10.119], [2.53, 2.912, -10.095], [1.275, 5.086, -10.09], [5.042, 2.916, -10.035], [6.292, 0.731, -10.048], [0.018, 2.908, -10.047], [1.25, 0.735, -10.029], [-1.265, 5.088, -10.011], [3.786, 0.724, -9.984], [1.264, 5.078, -8.498], [3.774, 5.097, -8.496], [2.534, 2.912, -8.503], [0.003, 2.912, -8.48], [5.041, 2.909, -8.475], [1.254, 0.73, -8.461], [3.783, 0.734, -8.455], [-1.252, 5.081, -8.469], [6.294, 0.736, -8.455], [1.269, 3.632, -7.984], [2.519, 5.816, -7.986], [2.521, 1.462, -7.964], [-2.52, 5.814, -7.973], [3.782, 3.642, -7.984], [0.009, 5.813, -7.966], [0.002, 1.461, -7.965], [5.038, 1.46, -7.96], [-1.254, 3.634, -7.963], [2.519, 1.457, -6.42], [1.264, 3.635, -6.43], [-2.516, 5.814, -6.425], [0.003, 5.814, -6.422], [-0.002, 1.458, -6.418], [2.518, 5.817, -6.428], [5.041, 1.457, -6.418], [3.778, 3.639, -6.428], [-1.255, 3.633, -6.42], [3.78, 2.184, -5.914], [1.261, 2.183, -5.914], [-1.258, 6.543, -5.911], [6.296, 2.184, -5.902], [2.52, 4.364, -5.916], [0.005, 4.361, -5.914], [5.038, 4.363, -5.912], [1.262, 6.542, -5.912], [0.003, 0.002, -5.918], [5.036, -0.0, -4.37], [1.259, 2.183, -4.372], [-2.518, 4.362, -4.367], [-1.256, 2.183, -4.362], [3.776, 2.183, -4.371], [2.52, 4.363, -4.37], [2.521, 0.001, -4.367], [0.002, 4.361, -4.373], [0.0, -0.0, -4.374], [5.035, 2.908, -3.856], [3.778, 5.09, -3.854], [6.296, 0.727, -3.856], [0.004, 2.911, -3.853], [-1.256, 5.088, -3.858], [1.26, 0.728, -3.858], [2.518, 2.908, -3.855], [1.26, 5.088, -3.855], [3.779, 0.73, -3.855], [5.036, 2.907, -2.313], [3.777, 5.088, -2.313], [6.294, 0.727, -2.313], [0.0, 2.907, -2.313], [-1.259, 5.088, -2.313], [1.259, 0.727, -2.313], [2.518, 2.907, -2.313], [1.259, 5.088, -2.313], [3.777, 0.727, -2.313], [-1.259, 3.634, -1.799], [-2.518, 5.814, -1.799], [0.0, 1.454, -1.799], [1.259, 3.634, -1.799], [0.0, 5.814, -1.799], [2.518, 1.454, -1.799], [3.777, 3.634, -1.799], [2.518, 5.814, -1.799], [5.036, 1.454, -1.799], [-1.259, 3.634, -0.257], [-2.518, 5.814, -0.257], [0.0, 1.454, -0.257], [1.259, 3.634, -0.257], [0.0, 5.814, -0.257], [2.518, 1.454, -0.257], [3.777, 3.634, -0.257], [2.518, 5.814, -0.257], [5.036, 1.454, -0.257], [0.0, 4.361, 0.257], [-1.259, 6.541, 0.257], [1.259, 2.18, 0.257], [2.518, 4.361, 0.257], [1.259, 6.541, 0.257], [3.777, 2.18, 0.257], [5.036, 4.361, 0.257], [0.0, 0.0, 0.257], [-1.259, 2.18, 0.257], [0.0, 4.361, 1.799], [-1.259, 6.541, 1.799], [1.259, 2.18, 1.799], [2.518, 4.361, 1.799], [1.259, 6.541, 1.799], [3.777, 2.18, 1.799], [5.036, 4.361, 1.799], [0.0, 0.0, 1.799], [-1.259, 2.18, 1.799], [1.259, 5.088, 2.313], [3.777, 0.727, 2.313], [2.518, 2.907, 2.313], [3.777, 5.088, 2.313], [6.294, 0.727, 2.313], [5.036, 2.907, 2.313], [-1.259, 5.088, 2.313], [1.259, 0.727, 2.313], [0.0, 2.907, 2.313], [1.256, 5.087, 3.861], [3.776, 0.727, 3.86], [2.519, 2.903, 3.853], [3.778, 5.088, 3.859], [6.295, 0.726, 3.855], [5.036, 2.905, 3.85], [-1.258, 5.087, 3.855], [1.261, 0.727, 3.857], [0.001, 2.906, 3.854], [-2.514, 5.819, 4.37], [0.003, 1.451, 4.367], [3.777, 3.629, 4.359], [-1.26, 3.632, 4.361], [2.516, 5.817, 4.372], [5.035, 1.451, 4.362], [1.261, 3.63, 4.368], [-0.005, 5.817, 4.374], [2.517, 1.453, 4.374], [-1.256, 3.629, 5.897], [3.783, 3.636, 5.897], [-2.514, 5.819, 5.921], [5.039, 1.45, 5.911], [2.517, 5.814, 5.922], [0.008, 1.45, 5.919], [1.264, 3.63, 5.914], [-0.005, 5.818, 5.931], [2.515, 1.452, 5.937], [6.299, 2.175, 6.399], [3.784, 2.185, 6.401], [-2.514, 4.363, 6.397], [-0.002, 4.35, 6.408], [2.532, 4.357, 6.406], [3.778, 6.536, 6.422], [1.252, 6.545, 6.43], [1.258, 2.184, 6.438], [2.512, 0.004, 6.455], [-2.5, 4.362, 7.934], [6.29, 2.171, 7.958], [3.77, 2.175, 7.983], [2.525, 4.349, 7.944], [-0.006, 4.366, 7.963], [-3.78, 6.54, 8.014], [5.024, 0.004, 8.034], [1.256, 2.176, 8.05], [2.506, 0.012, 8.098], [1.258, 5.079, 8.401], [5.057, 2.922, 8.438], [6.274, 0.72, 8.454], [-1.251, 5.076, 8.474], [2.522, 2.913, 8.464], [-0.029, 2.904, 8.492], [3.774, 0.746, 8.506], [3.797, 5.06, 8.497], [1.226, 0.738, 8.524], [3.885, 4.856, 10.021], [3.841, 2.386, 10.299], [-1.33, 3.894, 10.368], [-0.319, 1.296, 10.356], [1.525, 4.658, 10.441], [2.156, 0.23, 11.301], [3.84, 4.714, 12.036], [0.899, 2.902, 12.417], [4.847, -0.042, 12.431], [5.668, 2.581, 12.88], [-0.863, 5.19, 13.625], [0.07, 0.373, 13.574], [2.945, 1.922, 13.619], [2.005, 4.675, 14.442], [4.831, 4.204, 15.273], [0.031, 2.487, 15.192], [4.742, 0.907, 15.179], [1.945, 0.356, 15.942], [2.919, 2.995, 16.658], [0.044, 4.763, 16.646], [2.973, 6.305, 16.649], [5.774, 2.502, 17.51], [1.091, 1.985, 18.346], [3.772, 0.277, 18.345], [-2.762, 5.308, 18.313]]}}], "run_times": ["structure search with the learned potential PET-MAD, 2 runs (199 to 216 atoms): 1,407 to 1,410 s each on 16 vCPUs (AMD EPYC).", "r²SCAN relaxation in our DFT code, 2 runs (199 to 216 atoms): 379 to 383 s each on 16 vCPUs (AMD EPYC, Intel Xeon).", "r²SCAN single point in our DFT code (199 atoms): 405 s on 16 vCPUs (AMD EPYC).", "r²SCAN single point in our DFT code (216 atoms): 267 s on 16 vCPUs (AMD EPYC)."]}